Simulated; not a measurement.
{"formula": "Hf2ON2", "space_group": "P1", "property": "Bader charges", "method": {"name": "r²SCAN, with Bader's analysis of the density", "program": "our DFT code", "known_error": "In our tests on over 100 crystals, our DFT code's and VASP's mean charges of an element differed by 0.01 e in the median, and by about 0.3 e at most, in perchlorates, where our DFT code's match a calculation with all the electrons."}, "notes": ["Sites are numbered by element in the order of the structure's list, and are given only where an element's atoms differ by 0.05 e or more.", "A Bader charge is not an oxidation state: in a salt it's usually smaller, and in an alloy it also counts how the atoms share the space.", "Our own script averages the atoms' charges, and gives any maximum of the density on a bond between two like atoms of a non-metal or metalloid to those atoms.", "The values leave out spin–orbit coupling.", "The remaining notes are on the crystal's structure and ground state.", "The gap in r²SCAN is typically 20 to 30% too narrow, by our tests."], "values": {"mean_charges_e": {"Hf": 2.51, "O": -1.42, "N": -1.8}, "charges_of_unlike_sites_e": {"Hf1": 2.54, "Hf2": 2.52, "Hf3": 2.48, "Hf4": 2.54, "Hf5": 2.53, "Hf6": 2.51, "Hf7": 2.52, "Hf8": 2.56, "Hf9": 2.49, "Hf10": 2.46, "Hf11": 2.55, "Hf12": 2.47, "Hf13": 2.51, "Hf14": 2.49, "Hf15": 2.53, "Hf16": 2.48}, "mean_basin_volumes_Å3": {"Hf": 10.7, "O": 13.2, "N": 14.4}}, "structure": {"cell": {"a": 8.683, "b": 8.705, "c": 8.712, "alpha": 109.57, "beta": 109.33, "gamma": 109.35}, "sites": [["Hf", "1a", 0, 0, 0], ["Hf", "1a", 0.0003, 0.4916, 0.4921], ["Hf", "1a", 0.0369, 0.7438, 0.2164], ["Hf", "1a", 0.2193, 0.9604, 0.6694], ["Hf", "1a", 0.2466, 0.1957, 0.4626], ["Hf", "1a", 0.2621, 0.709, 0.9718], ["Hf", "1a", 0.2957, 0.469, 0.247], ["Hf", "1a", 0.4788, 0.6843, 0.717], ["Hf", "1a", 0.5048, 0.4331, 0.934], ["Hf", "1a", 0.5065, 0.9269, 0.4266], ["Hf", "1a", 0.5469, 0.2432, 0.2115], ["Hf", "1a", 0.7193, 0.9617, 0.1769], ["Hf", "1a", 0.7478, 0.7153, 0.4523], ["Hf", "1a", 0.7673, 0.216, 0.962], ["Hf", "1a", 0.79, 0.4543, 0.7489], ["Hf", "1a", 0.9704, 0.184, 0.7107], ["O", "1a", 0.0179, 0.7496, 0.9455], ["O", "1a", 0.2104, 0.4401, 0.4549], ["O", "1a", 0.2755, 0.7613, 0.7341], ["O", "1a", 0.2937, 0.2071, 0.2332], ["O", "1a", 0.4782, 0.1553, 0.9281], ["O", "1a", 0.5274, 0.4521, 0.6781], ["O", "1a", 0.7383, 0.4704, 0.4967], ["O", "1a", 0.9931, 0.9317, 0.7363], ["N", "1a", 0.026, 0.4436, 0.721], ["N", "1a", 0.0301, 0.253, 0.9959], ["N", "1a", 0.2245, 0.2214, 0.703], ["N", "1a", 0.2389, 0.6622, 0.1839], ["N", "1a", 0.3023, 0.9864, 0.4774], ["N", "1a", 0.4758, 0.9847, 0.1961], ["N", "1a", 0.4913, 0.6747, 0.9689], ["N", "1a", 0.5161, 0.479, 0.1885], ["N", "1a", 0.5269, 0.72, 0.5061], ["N", "1a", 0.7078, 0.1802, 0.6895], ["N", "1a", 0.7224, 0.9386, 0.9143], ["N", "1a", 0.7707, 0.95, 0.4288], ["N", "1a", 0.7838, 0.4858, 0.0023], ["N", "1a", 0.8016, 0.2511, 0.2367], ["N", "1a", 0.9848, 0.6998, 0.4229], ["N", "1a", 0.9875, 0.9756, 0.2339]], "relaxed_in": "r²SCAN", "starting_structure": "a calculated one from the Materials Project"}, "ground_state": {"method": "r²SCAN", "program": "our DFT code", "energy_above_hull_meV_per_atom": 1, "magnetic_order": "none"}, "run_times": {"this_property": ["Our DFT code, r²SCAN single point with Bader charges (40 atoms, 96 k-points): 1.9 min on 16 vCPUs (AMD EPYC)."]}}